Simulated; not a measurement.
{"formula": "ZrCoCuIn", "space_group": "F-43m", "property": "relaxed structure and formation energy", "method": {"name": "r²SCAN", "program": "dft", "known_error": "On magnetic metals in our tests, it missed measured formation enthalpies by 0.08 eV per atom and volumes by 2% on average. Its competing phases and elements may have used any of our builds. Put on one zero, their energies agreed within 0.13 meV per atom in nine of ten, but about one magnetic run in fifty ended in another state."}, "notes": ["A learned potential took the relaxation's first steps, and DFT finished it. No distortion of lower symmetry was looked for, except any that an order of spins or orbitals brings, so the crystal may be unstable against one.", "The hull is built from a list of measured and predicted phases of these elements, in the same method. Most of those were relaxed by a learned potential and then loosely by DFT, which in a few left the potential's cell as it was.", "In our tests the cohesive energies of 22 transition metals missed by 0.4 eV per atom on average, and a compound carries its elements' errors in proportion.", "The states at the Fermi level are averaged over about 0.1 eV.", "Our list of phases has no other structure of this formula, so none was compared.", "r²SCAN puts the magnetic metals Cr, Fe and Co too low in energy beside many of their compounds, so one that has been made can seem unstable, most of all where that element is among its competing phases. In our tests, the formation energies of CoSb, Co₂P, Zr₂Co, HfCo₂, FeGe, FeSi and Cr₃Si lay about 0.1 to 0.2 eV per atom above measured ones, but those of Pt's alloys with Cr or Fe (CrPt₃, FePt, FePt₃ and Fe₃Pt) lay about as far below.", "r²SCAN can give a metal moments that are too large, or that the real one lacks, and can choose the wrong order."], "caution": "Some of these results are doubtful; see the notes after them.", "structure": {"cell": {"a": 6.364}, "sites": [["Zr", "4a", 0, 0, 0], ["Co", "4c", 0.25, 0.25, 0.25], ["Cu", "4d", 0.75, 0.75, 0.75], ["In", "4b", 0.5, 0.5, 0.5]], "relaxed_in": "r²SCAN", "before_relaxation": {"source": "a calculated one from the Open Quantum Materials Database", "space_group": "F-43m", "cell": {"a": 6.35}, "sites": [["Zr", "4a", 0, 0, 0], ["Co", "4c", 0.25, 0.25, 0.25], ["Cu", "4d", 0.75, 0.75, 0.75], ["In", "4b", 0.5, 0.5, 0.5]]}}, "values": {"formation_energy_eV_per_atom": -0.257, "energy_above_hull_meV_per_atom": 35, "cohesive_energy_eV_per_atom": 4.43, "band_gap_eV": 0.0, "states_at_fermi_level_per_eV_per_atom": 0.38, "unenhanced_sommerfeld_coefficient_mJ_per_K2_per_mol_of_atoms": 0.89, "density_g_per_cm3": 8.47, "volume_Å3_per_atom": 16.11, "magnetic_order": "antiferromagnetic", "kind_of_order_is_decided_in_this_method": true, "net_moment_μB_per_formula_unit": 0.0, "dimensions_of_bonding": 3, "is_polar": false, "nearest_neighbours_Å": {"Co–In": 2.76, "Zr–Co": 2.76, "Zr–Cu": 2.76}, "neighbours": {"Zr": "4 Co at 2.76 Å, 4 Cu at 2.76 Å and 6 In at 3.18 Å", "Co": "4 Zr at 2.76 Å, 4 In at 2.76 Å and 6 Cu at 3.18 Å", "Cu": "4 Zr at 2.76 Å, 4 In at 2.76 Å and 6 Co at 3.18 Å", "In": "4 Co at 2.76 Å, 4 Cu at 2.76 Å and 6 Zr at 3.18 Å"}, "lowest_mixture_of_other_formulas": [{"formula": "Co2ZrIn", "space_group": "Fm-3m", "share_of_atoms": 0.5, "formation_energy_eV_per_atom": -0.304, "structure_is_from": "the Materials Project"}, {"formula": "Cu2ZrIn", "space_group": "Fm-3m", "share_of_atoms": 0.5, "formation_energy_eV_per_atom": -0.281, "structure_is_from": "the Materials Project"}], "energy_above_that_mixture_meV_per_atom": 35}, "notes_on_the_results": {"notes": ["The formation energy is relative to ω-Zr (lower in r²SCAN than its usual form), ferromagnetic fcc Co (lower in r²SCAN than its usual form), fcc Cu and tetragonal In.", "In its magnetic order, a distortion strains the crystal by up to 0.2% and shifts atoms by up to 0.01 Å, which is averaged out in the structure that is given."]}, "run_times": {"relaxation_and_ground_state": ["The learned potential PET-OMat, first guess at the structure, which DFT may not use (4 atoms): 11 s on 4 vCPUs (AMD EPYC).", "r²SCAN single point, 7 runs: from 7 s (4 atoms, 8×8×8 k-mesh, light settings) to 41 s (16 atoms, 128 k-points, spin-polarised, light settings) on 4 vCPUs (AMD EPYC), summing to 2.1 min.", "r²SCAN single point (8 atoms, 864 k-points, spin-polarised): 13 s on 16 vCPUs (AMD EPYC).", "r²SCAN relaxation (4 atoms, 9×9×9 k-mesh, spin-polarised, 5 steps): 17 s on 4 vCPUs (AMD EPYC).", "r²SCAN relaxation, 2 runs (spin-polarised): 10 s (4 atoms, 15×15×15 k-mesh, 2 steps) and 13 s (8 atoms, 256 k-points, 5 steps) on 16 vCPUs (AMD EPYC).", "r²SCAN single point with band energies (8 atoms, 864 k-points, bands at 180 k-points, spin-polarised): 25 s on 16 vCPUs (AMD EPYC).", "Together these used 26 vCPU-minutes."]}}